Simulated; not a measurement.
{"material": "A free film of polar orthorhombic (Pca2₁) HfO2 with (101) faces, 8 layers of cations thick, with its lattice free, with 1 × (OH⁻ added on the polarisation's positive face and H⁺ added on its negative one) in the cell", "series": ["A free film of polar orthorhombic (Pca2₁) HfO2 with (101) faces, 8 layers of cations thick, with 1 × (OH⁻ added on the polarisation's positive face and H⁺ added on its negative one) in the cell. What changes is the strain.", "A free film of polar orthorhombic (Pca2₁) HfO2 with (101) faces, 8 layers of cations thick, with its lattice free. What changes is what cancels the polarisation's bound charge.", "A free film of a compound in the phase polar orthorhombic (Pca2₁) with (101) faces, 8 layers of cations thick, with its lattice free, with 1 × (OH⁻ added on the polarisation's positive face and H⁺ added on its negative one) in the cell. What changes is the compound."], "method": "Plane-wave PAW DFT in VASP 6.6.1, with static nuclei and a 600 eV cutoff, on a neutral periodic film of Hf16O33H2 with 14 Å of vacuum and a dipole correction. It was cut from the crystal's r²SCAN+rVV10 structure (indexed on a cell of 5.225, 5.015 and 5.038 Å at 90.0°, 90.0° and 90.0°), with a face of 5.015 × 7.258 Å at 90.0°. Energies are on a 2×1 k-mesh that is shifted off Γ. Levels are on a 2×2 one with Γ, which can miss a band's edge, and so are HSE06's energies, as differences from r²SCAN+rVV10's. One-shot HSE06 is HSE06's energy and levels on r²SCAN+rVV10's orbitals, without self-consistency. There is no vibrational energy, substrate or electrode. It began as the film that was found at that lattice with the help of the learned potential PET-MAD, whose search is in its own record, and r²SCAN+rVV10 then relaxed its atoms and its face's cell, with steps from PET-MAD. Areas are those before that, and its bonds are compared with the crystal's with that strain undone. Every atom was free, with no symmetry. The other functionals' values are single points on that structure and on its crystal's. By our own marks, a film keeps its phase if at most a twentieth of its middle layers' bonds break, as few are new, and as vectors they lie within 0.35 Å of the crystal's on average. A bond that moves by over 1.2 Å counts as broken.", "known_errors": ["We have no measured energy for this sort of ending.", "The crystals' ionisation energies in HSE06, one-shot or self-consistent, against 9 from photoemission on oxides and GaN: 7% off on average (our mark is 10%), and 3 are too large in size; the changes between them are 71% off (mark 50%), and 24 of 27 go the right way. This missed our marks.", "A search with twice the effort, from another seed, found a lower form, by over 0.02 J/m², in 3 of 34 films with an ending or moved ions that keep their phase. The largest gain was 0.09 J/m², or 8% of their mean surface energy.", "The records give the forms so found, but a film with no such start may have missed as much.", "With hydrogen on the faces, the levels depend on which of several nearly tied arrangements is lowest. In 33 of our first 94 watered films with several forms, those within 0.1 eV of each other differed by over 0.5 eV in the vacuum's step, and by up to 1.9 eV, or 30% of an ionisation energy.", "In PBEsol, Quantum ESPRESSO's energies for each area differ from VASP's by 1.1% on average, in 82 of our bare films.", "On average over the 348 of our bare HfO2 films that had both, one-shot HSE06 differs from self-consistent HSE06 by 0.3% in the energy for each area, +0.05 eV (+0.6%) in the ionisation energy and +0.13 eV (+2.5%) in the gap.", "Another code, our DFT code, with its own PAW files, puts the polar, antipolar and tetragonal crystals' r²SCAN+rVV10 energies over the monoclinic's within 2.1 meV per cation of VASP's, and within 3.5%."], "doubts": ["Some of these results are doubtful; see the notes after them."], "thickness_at_the_crystal's_density_nm": 1.45, "r²SCAN+rVV10_phase": "Of the 81 bonds that its middle has as cut, it has broken 0, and it has made 0 new. As vectors they lie 0.12 Å from the crystal's. The coordination there is 6.8. So it keeps its phase.", "energies": {"about": "The film's energy over that of its crystal and the gases, for the area of its two faces, so it's their mean. The cell takes up 1 H2O, as free molecules at 0 K.", "surface_energy_J_per_m2": {"r²SCAN+rVV10": 1.464, "r²SCAN": 1.263, "PBEsol": 1.163, "LDA": 1.278, "one-shot HSE06": 1.171, "HSE06": 1.167, "spread_as_percent_of_the_main_value": 21}, "the_compound's_usual_phase": "monoclinic (P2₁/c)", "the_film's_energy_over_that_phase's_crystal_and_the_gases_meV_per_cation": {"r²SCAN+rVV10": 460.4, "r²SCAN": 420.5, "PBEsol": 390.3, "LDA": 411.5, "one-shot HSE06": 404.5, "HSE06": 403.9}, "its_own_crystal's_part_of_that_meV_per_cation": {"r²SCAN+rVV10": 44.8, "r²SCAN": 61.7, "PBEsol": 60.0, "LDA": 48.6, "one-shot HSE06": 71.9, "HSE06": 72.4}, "energy_of_the_change_from_the_bare_film_eV": {"for": "each pair of charges", "r²SCAN+rVV10": -0.286, "r²SCAN": 0.049, "PBEsol": 0.139, "LDA": -0.351, "one-shot HSE06": 0.397, "HSE06": 0.405, "methods_agree_on_the_sign": "no"}}, "r²SCAN+rVV10_stress": {"principal_strains_percent": [0.96, -2.86], "energy_gained_by_freeing_the_lattice_meV_per_cation": 25.0}, "r²SCAN+rVV10_polarisation": {"the_crystal's_bound_charge_by_formal_charges": "0.91 e on each face of the cell (40 μC/cm²), positive on the bottom", "opposite_charge_of_the_moved_ions_e": 1, "cations'_mean_shift_against_the_anions_along_x_y_and_the_normal_A": {"in_the_crystal": [0.0, -0.199, -0.207], "in_the_film's_middle": [-0.006, -0.23, -0.243]}, "about_that_shift": "The film's is the crystal's, plus the mean change in each middle cation's offset from the centre of the 8 anions that are its nearest in the unstrained crystal.", "that_shift_in_the_middle_along_the_crystal's_as_percent_of_it": 116}, "levels_eV": {"the_top's_vacuum_over_the_bottom's": {"r²SCAN+rVV10": -0.01, "r²SCAN": -0.02, "PBEsol": 0.0, "LDA": 0.03, "HSE06": -0.08}, "about_the_edges": "Against the vacuum beside each face. The film's own edges are its last filled and first empty levels, wherever in the film they lie. The crystal's edges are those of the bulk, placed by the mean potential at the middle layers' cations, so they leave out surface states and confinement.", "the_film's_own_edges": {"r²SCAN+rVV10": {"top": {"ionisation_energy": 6.22, "electron_affinity": 1.69}, "bottom": {"ionisation_energy": 6.23, "electron_affinity": 1.7}, "gap": 4.53}, "one-shot HSE06": {"top": {"ionisation_energy": 6.97, "electron_affinity": 1.33}, "bottom": {"ionisation_energy": 6.98, "electron_affinity": 1.34}, "gap": 5.64}, "HSE06": {"top": {"ionisation_energy": 6.89, "electron_affinity": 1.39}, "bottom": {"ionisation_energy": 6.97, "electron_affinity": 1.48}, "gap": 5.5}}, "the_crystal's_edges": {"r²SCAN+rVV10": {"top": {"ionisation_energy": 6.28, "electron_affinity": 1.37}, "bottom": {"ionisation_energy": 6.29, "electron_affinity": 1.38}, "gap": 4.91}, "one-shot HSE06": {"top": {"ionisation_energy": 7.03, "electron_affinity": 0.88}, "bottom": {"ionisation_energy": 7.05, "electron_affinity": 0.89}, "gap": 6.15}, "HSE06": {"top": {"ionisation_energy": 6.93, "electron_affinity": 0.87}, "bottom": {"ionisation_energy": 7.01, "electron_affinity": 0.95}, "gap": 6.06}}}, "r²SCAN+rVV10_structure": {"about": "Coordinations are Hoppe's effective ones, with their weighted bond lengths. An anion's charge is Bader's, with its hydrogens'. A face's anions are those down to 1.2 Å under its outer layer of cations.", "space_group_within_0.05_A": "P1", "its_cut_leaves_two_like_faces": false, "the_crystal": {"coordination": 6.8, "bond_A": 2.131, "bader_charge_e": 2.66, "anions": ["4 O on 3 cations at 2.10 Å, -1.32 e", "4 O on 4 cations at 2.17 Å, -1.34 e"]}, "layers_of_cations_from_the_top": {"coordination": [5.2, 6.3, 6.8, 6.8, 6.7, 6.9, 7.0, 5.3], "bond_A": [2.062, 2.113, 2.124, 2.126, 2.126, 2.136, 2.155, 2.061], "bader_charge_e": [2.6, 2.65, 2.66, 2.66, 2.66, 2.66, 2.65, 2.6]}, "spacings_between_them_A": [1.632, 1.932, 1.793, 1.843, 1.82, 1.837, 1.646], "their_changes_from_the_crystal's_percent": [-10.0, 6.5, -1.1, 1.6, 0.3, 1.3, -9.3], "each_face's_anions_and_any_foreign_ones_inside": {"top": ["1 O on 2 cations at 1.97 Å, -1.25 e", "3 O on 3 cations at 2.12 Å, -1.31 e", "1 OH on 2 cations at 2.20 Å, -0.70 e"], "bottom": ["1 O on 2 cations at 2.00 Å, -1.27 e", "2 O on 3 cations at 2.17 Å, -1.33 e", "1 OH on 2 cations at 2.18 Å, -0.69 e"]}, "cell_A": [[5.054, 0.041, 0.0], [0.059, 7.064, 0.0], [0.0, 0.0, 29.0]], "fractional_positions": {"H": "0.0925 0.9638 0.7585; 0.7874 0.2113 0.2415", "O": "0.9010 0.9697 0.7564; 0.5740 0.4715 0.7287; 0.0722 0.5982 0.7205; 0.4689 0.9896 0.7193; 0.0711 0.2208 0.6895; 0.4648 0.7262 0.6599; 0.9252 0.8535 0.6585; 0.5357 0.2476 0.6565; 0.9311 0.4843 0.6258; 0.5429 0.9894 0.5973; 0.0771 0.1128 0.5957; 0.4647 0.5037 0.5928; 0.0765 0.7473 0.5633; 0.4615 0.2468 0.5333; 0.9233 0.3741 0.5317; 0.5408 0.7616 0.5306; 0.9158 0.0069 0.5018; 0.5412 0.5056 0.4703; 0.0823 0.6421 0.4702; 0.4510 0.0225 0.4670; 0.0880 0.2682 0.4397; 0.9069 0.9187 0.4097; 0.4583 0.7736 0.4078; 0.5473 0.2758 0.4010; 0.9059 0.5388 0.3825; 0.0830 0.2063 0.3474; 0.4400 0.5541 0.3436; 0.5469 0.0315 0.3366; 0.1062 0.8428 0.3276; 0.8512 0.5568 0.2931; 0.3978 0.3276 0.2744; 0.8698 0.1601 0.2687; 0.3378 0.8274 0.2499", "Hf": "0.7207 0.2120 0.7186; 0.7381 0.7407 0.7155; 0.2524 0.4772 0.6674; 0.2725 0.9985 0.6541; 0.7339 0.7254 0.5986; 0.7311 0.2626 0.5897; 0.2632 0.9895 0.5362; 0.2678 0.5193 0.5285; 0.7341 0.2426 0.4716; 0.7273 0.7806 0.4659; 0.2667 0.5051 0.4120; 0.2649 0.0442 0.4001; 0.7488 0.7695 0.3526; 0.7196 0.3184 0.3328; 0.2442 0.0626 0.2867; 0.2337 0.6003 0.2852"}}, "notes_on_the_results": {"doubts": ["The bare film leaves this phase, so the energy of the change from it includes that, and is only rough. "]}, "run_times": ["a crystal's r²SCAN+rVV10 relaxation in VASP, with steps from PET-MAD, 6 runs (12 atoms): 264 to 519 s each on 8 vCPUs (AMD EPYC).", "a search of the faces with the learned potential PET-MAD, 5 runs (48 to 51 atoms): 234 to 490 s each on 16 vCPUs (AMD EPYC, Intel Xeon).", "a film's r²SCAN+rVV10 relaxation in VASP, with steps from PET-MAD, 11 runs (48 to 51 atoms): 357 to 2,203 s each on 16 vCPUs (AMD EPYC, Intel Xeon).", "relaxations with the learned potential PET-MAD, 6 runs (48 to 51 atoms): 28 to 105 s each on 8 vCPUs (AMD EPYC, Intel Xeon).", "a film's single points in VASP, in r²SCAN+rVV10, r²SCAN, PBEsol and the LDA, with Bader's charges by critic2, 2 runs (48 to 51 atoms): 614 to 635 s each on 16 vCPUs (AMD EPYC).", "a film's one-shot HSE06 single point in VASP, after one in r²SCAN+rVV10, 2 runs (48 to 51 atoms): 554 to 724 s each on 16 vCPUs (AMD EPYC).", "a film's HSE06 single point in VASP, after one in r²SCAN+rVV10, 2 runs (48 to 51 atoms): 3,830 to 4,109 s each on 32 vCPUs (AMD EPYC).", "a crystal's single points in VASP, in r²SCAN+rVV10, r²SCAN, PBEsol and the LDA, with Bader's charges by critic2, 2 runs (12 atoms): 183 to 257 s each on 8 vCPUs (AMD EPYC).", "a crystal's one-shot HSE06 single point in VASP, after one in r²SCAN+rVV10, 3 runs (12 atoms): 124 to 227 s each on 8 vCPUs (AMD EPYC).", "a crystal's HSE06 single point in VASP, after one in r²SCAN+rVV10, 3 runs (12 atoms): 583 to 751 s each on 32 vCPUs (AMD EPYC).", "a crystal's r²SCAN+rVV10 relaxation in VASP, with steps from PET-MAD, 3 runs (12 to 24 atoms): 415 to 482 s each on 16 vCPUs (AMD EPYC).", "a crystal's single points in VASP, in r²SCAN+rVV10, r²SCAN, PBEsol and the LDA, with Bader's charges by critic2 (12 atoms): 176 s on 16 vCPUs (AMD EPYC).", "a molecule's r²SCAN+rVV10 relaxation in VASP, and its single points in the other functionals (3 atoms): 457 s on 16 vCPUs (AMD EPYC)."]}